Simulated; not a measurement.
{"material": "amorphous SiO₂/largely crystalline HfO₂ with an oxide layer of 75% Lu and 25% Sr", "family": "dipole layers between amorphous silica and largely crystalline hafnia", "design": {"dopant": "Lu", "codopant": "Sr", "share": 25}, "added_cations_1e14_per_cm2": {"Lu": 5.44, "Sr": 1.81}, "method": "Learned potentials made this structure. NEP89 quenched the two films, and PET-MAD relaxed them, and then, with every mass set to 25 u, melted the middle of the stack at 5000 K, held it at 3200 K for 4.5 ps, cooled it to 1400 K in 9 ps and then to 100 K, and relaxed it. r²SCAN at 500 eV (PAW, Γ point, dipole correction) then relaxed it for up to 12 steps, towards 0.12 eV/Å. Atoms tagged 0 stayed where the potentials put them, and those tagged 2 moved as one body. The undoped stacks' and crystalline oxides' values were calculated beforehand in the DFT code, with the same PAW files. A threshold shift is the vacuum step of a blank, which is the same stack with a layer of HfO₂, less this stack's.", "check_against_measurements": "This method missed its check: for six elements, differences between mean shifts were 0.32 V off, where 0.25 was allowed and predicting no change gives 0.44. That supports a large change's direction, and not its size. The other quantities are unchecked. No measured shift was compared for Lu. Measured with Sr alone, in other stacks: the most negative of five caps of unknown dose (Kirsch et al., Applied Physics Letters, 2008), whose shifts were 0.25 to 0.6 V in size (Sivasubramani et al., VLSI Symposium 2007).", "limits": "There is no silicon channel, gate metal or fixed charge, and the layer was put at the interface by hand. The potentials have no explicit long-range electrostatics. PET-MAD's energies favour large dipoles more than r²SCAN's do, so it probably exaggerates differences between layers. The slab's free faces can set its gap. The melt's height is fixed by an assumed volume for each oxide, which the added thickness mostly repeats.", "note": "This is one small glass. Its step scatters from glass to glass by 0.6 to 1.2 V, depending on the layer, so only the mean of many is a prediction. A state's shares are as the DFT code divides it among the atoms, and another division would give other shares.", "zero_of_the_shifts": "The blank only adds HfO₂ to HfO₂, which should shift nothing, yet its vacuum step lies 0.26 ± 0.05 V from that of the stack with no layer, for an unknown cause. So the zero of these shifts is unsure by about that much, and those from the blank were mostly more negative than the measured ones.", "threshold_shift_of_all_cells_V": {"mean": -0.418, "standard_error": 0.079, "cells": 126, "mean_from_the_stack_with_no_layer": -0.154}, "r2SCAN": {"vacuum_step_hafnia_less_silica_eV": 0.648, "slab_gap_eV": 3.403, "highest_filled_state_shares": {"O": 0.94, "Si": 0.0, "Hf": 0.04, "Lu": 0.01, "Sr": 0.0}, "lowest_empty_state_shares": {"O": 0.73, "Si": 0.21, "Hf": 0.0, "Lu": 0.03, "Sr": 0.02}, "threshold_shift_V": -1.944, "largest_force_left_eV_per_angstrom": 0.571, "dopants": {"Lu": {"effective_coordination_number": 4.73, "oxygen_bond_angstrom": 2.159, "share_of_its_oxygens_on_Si": 0.41, "share_of_its_oxygens_on_Hf": 0.59}, "Sr": {"effective_coordination_number": 5.21, "oxygen_bond_angstrom": 2.553, "share_of_its_oxygens_on_Si": 0.79, "share_of_its_oxygens_on_Hf": 0.29}}, "Si_O_Si_bridges": 42, "oxygens_on_one_Si": 12, "O_O_bonds": 0}, "structure_from_the_learned_potentials": {"cell_angstrom": [10.5, 10.5, 29.0], "elements": "O O Si O O O O Si O O O Si O O O Si O Si Si O O O O O O O Si O Si Si O O O Si O O Si O Si O Si O O O O Si O O Si O Si O O O O Si O O Si O O Si Si O O Si Si O Si Si O O O O Hf O O O O O O O O O Hf Hf O Hf Hf O O Hf O Hf O O O Hf O Hf Hf O O O O O O Hf Hf O O O Hf Hf O O Hf O Hf O O Hf O O O Hf O O O O Hf Hf O Hf O O O Hf O O O O Hf Hf Lu O O Sr O Lu Lu O Lu O O O O Lu O O O Sr Lu", "tags": "1000100110000110010010110010011010101111100110011111001110000100111100112212111222122212111221121121212122212211121212112222122111122211211121211111111111111111111", "positions_angstrom": [[6.294, 9.113, 10.139], [10.329, 9.98, 5.684], [3.38, 1.358, 6.387], [6.757, 5.049, 8.581], [7.611, 5.877, 12.504], [6.169, 8.656, 5.884], [4.841, 9.188, 8.066], [2.064, 9.282, 11.02], [5.644, 3.536, 15.561], [3.032, 5.545, 5.459], [8.821, 7.913, 5.76], [7.364, 7.682, 6.427], [7.902, 3.769, 6.612], [8.15, 7.45, 10.571], [4.695, 2.273, 13.251], [0.332, 0.782, 6.502], [10.494, 8.426, 7.792], [4.228, 2.058, 9.403], [10.331, 9.633, 8.882], [9.469, 2.91, 8.608], [9.414, 4.49, 11.008], [4.723, 3.605, 9.208], [6.963, 3.695, 10.915], [3.518, 9.405, 10.252], [10.488, 4.592, 6.904], [1.016, 7.548, 5.493], [10.233, 3.614, 9.889], [3.54, 8.05, 6.121], [9.413, 3.357, 7.048], [4.226, 5.722, 12.254], [1.97, 2.147, 12.895], [0.295, 0.471, 8.106], [0.556, 2.453, 10.599], [10.304, 8.426, 6.162], [5.279, 5.556, 10.957], [1.853, 0.997, 6.067], [7.292, 9.162, 14.511], [7.473, 8.563, 12.966], [3.473, 1.542, 12.42], [8.332, 3.456, 13.209], [0.771, 1.527, 11.912], [9.912, 2.078, 6.18], [6.963, 6.157, 6.124], [5.343, 0.864, 9.632], [0.798, 4.734, 9.376], [3.625, 4.202, 6.225], [1.872, 6.428, 7.624], [2.108, 8.26, 12.261], [7.66, 8.511, 9.486], [4.544, 7.098, 13.028], [5.906, 4.517, 9.902], [5.829, 8.669, 15.027], [3.558, 1.579, 7.994], [3.666, 2.724, 5.536], [1.524, 0.229, 11.429], [4.929, 9.764, 9.555], [2.811, 5.443, 11.611], [4.324, 0.111, 5.92], [2.386, 6.914, 6.141], [5.187, 4.408, 6.592], [7.48, 7.823, 8.027], [8.282, 7.363, 12.204], [4.714, 9.126, 6.465], [2.556, 3.998, 7.448], [8.578, 8.888, 15.473], [8.055, 4.418, 11.97], [4.452, 3.321, 14.503], [0.847, 8.96, 9.97], [6.7, 4.818, 6.97], [1.29, 4.928, 7.86], [9.907, 1.448, 12.703], [8.784, 9.728, 9.403], [6.318, 5.805, 23.477], [1.068, 8.559, 21.716], [2.823, 3.338, 18.448], [1.059, 5.831, 21.525], [0.706, 7.322, 17.465], [10.131, 4.102, 16.08], [8.082, 4.645, 17.884], [4.572, 8.561, 21.704], [4.57, 0.586, 21.519], [6.318, 0.555, 23.472], [8.085, 7.428, 17.939], [2.815, 5.806, 23.471], [9.82, 9.679, 22.014], [8.066, 1.842, 23.109], [2.819, 4.777, 19.946], [8.067, 7.091, 23.106], [1.067, 0.734, 19.434], [0.265, 1.38, 15.376], [0.862, 5.147, 13.932], [4.568, 1.844, 23.103], [4.566, 3.31, 21.714], [4.413, 0.59, 19.32], [6.333, 4.701, 19.817], [9.818, 8.244, 23.541], [1.018, 9.913, 17.741], [7.999, 0.889, 19.338], [6.316, 8.246, 23.528], [4.664, 5.968, 19.33], [4.567, 7.096, 23.098], [8.298, 2.069, 17.402], [6.315, 2.996, 23.538], [3.727, 1.618, 17.594], [1.064, 3.307, 21.713], [9.815, 5.802, 23.477], [8.074, 8.556, 21.716], [9.758, 8.575, 18.256], [9.813, 4.426, 22.006], [9.814, 2.994, 23.534], [8.132, 9.984, 17.869], [9.874, 4.681, 19.753], [8.048, 5.973, 19.421], [2.814, 4.427, 22.006], [9.864, 9.896, 19.845], [2.821, 8.246, 23.528], [2.713, 8.525, 17.364], [9.821, 0.554, 23.485], [9.786, 3.472, 17.991], [2.851, 7.178, 19.004], [2.815, 2.995, 23.533], [2.821, 9.678, 22.003], [8.073, 0.58, 21.528], [4.569, 5.831, 21.521], [9.9, 7.214, 19.71], [1.066, 1.842, 23.105], [2.822, 0.554, 23.47], [9.776, 1.929, 19.49], [6.329, 7.238, 19.822], [6.326, 9.929, 19.843], [2.14, 1.247, 16.138], [6.318, 4.427, 22.008], [8.064, 3.303, 21.714], [1.064, 7.093, 23.105], [1.174, 2.156, 17.794], [2.786, 1.99, 19.9], [8.065, 5.83, 21.524], [1.135, 6.116, 19.405], [3.489, 2.017, 10.841], [2.717, 9.955, 19.859], [1.063, 0.584, 21.524], [6.188, 1.818, 19.093], [6.324, 9.679, 22.003], [6.338, 8.518, 18.289], [1.102, 5.779, 15.959], [5.193, 6.99, 17.615], [7.371, 0.323, 14.429], [5.376, 6.247, 15.348], [9.798, 7.351, 12.594], [1.058, 6.338, 12.226], [6.353, 3.386, 17.649], [3.048, 2.878, 15.269], [8.867, 0.494, 15.951], [2.821, 9.944, 15.702], [1.321, 4.734, 17.89], [4.497, 9.506, 17.967], [4.448, 4.427, 17.953], [10.331, 3.239, 14.183], [4.389, 4.718, 13.621], [2.874, 7.25, 15.792], [3.799, 0.016, 12.756], [7.407, 1.281, 12.293], [3.745, 8.818, 13.982]]}, "structure_after_r2SCAN": {"cell_angstrom": [10.5, 10.5, 29.0], "elements": "O O Si O O O O Si O O O Si O O O Si O Si Si O O O O O O O Si O Si Si O O O Si O O Si O Si O Si O O O O Si O O Si O Si O O O O Si O O Si O O Si Si O O Si Si O Si Si O O O O Hf O O O O O O O O O Hf Hf O Hf Hf O O Hf O Hf O O O Hf O Hf Hf O O O O O O Hf Hf O O O Hf Hf O O Hf O Hf O O Hf O O O Hf O O O O Hf Hf O Hf O O O Hf O O O O Hf Hf Lu O O Sr O Lu Lu O Lu O O O O Lu O O O Sr Lu", "tags": "1000100110000110010010110010011010101111100110011111001110000100111100112212111222122212111221121121212122212211121212112222122111122211211121211111111111111111111", "positions_angstrom": [[6.31, 9.134, 10.131], [10.329, 9.98, 5.684], [3.38, 1.358, 6.387], [6.757, 5.049, 8.581], [7.512, 5.855, 12.478], [6.169, 8.656, 5.884], [4.841, 9.188, 8.066], [2.044, 9.368, 10.89], [5.351, 3.953, 15.088], [3.032, 5.545, 5.459], [8.821, 7.913, 5.76], [7.364, 7.682, 6.427], [7.902, 3.769, 6.612], [8.241, 7.484, 10.588], [4.36, 2.366, 13.209], [0.332, 0.782, 6.502], [10.494, 8.426, 7.792], [4.177, 2.087, 9.409], [10.331, 9.633, 8.882], [9.469, 2.91, 8.608], [9.202, 4.573, 10.878], [4.723, 3.605, 9.208], [6.76, 3.713, 10.869], [3.464, 9.286, 10.097], [10.488, 4.592, 6.904], [1.016, 7.548, 5.493], [10.155, 3.711, 9.878], [3.54, 8.05, 6.121], [9.413, 3.357, 7.048], [4.169, 6.103, 11.902], [1.762, 1.82, 12.817], [0.295, 0.471, 8.106], [0.579, 2.749, 10.71], [10.304, 8.426, 6.162], [5.297, 5.824, 10.694], [1.853, 0.997, 6.067], [7.286, 9.351, 14.332], [7.33, 8.45, 12.946], [3.341, 1.535, 12.291], [8.203, 3.322, 12.977], [0.627, 1.42, 11.662], [9.912, 2.078, 6.18], [6.963, 6.157, 6.124], [5.261, 0.861, 9.7], [0.696, 4.864, 9.358], [3.625, 4.202, 6.225], [1.872, 6.428, 7.624], [1.938, 8.491, 12.22], [7.672, 8.507, 9.487], [4.638, 7.369, 12.777], [5.828, 4.595, 9.836], [5.946, 8.895, 15.124], [3.558, 1.579, 7.994], [3.666, 2.724, 5.536], [1.485, 0.376, 10.799], [4.905, 9.742, 9.562], [2.824, 6.125, 11.071], [4.324, 0.111, 5.92], [2.386, 6.914, 6.141], [5.187, 4.408, 6.592], [7.48, 7.823, 8.027], [8.253, 7.334, 12.236], [4.714, 9.126, 6.465], [2.556, 3.998, 7.448], [8.753, 9.32, 15.096], [7.869, 4.395, 11.872], [4.095, 3.704, 14.134], [0.756, 8.806, 9.984], [6.7, 4.818, 6.97], [1.29, 4.928, 7.86], [9.662, 1.143, 12.124], [8.766, 9.746, 9.353], [5.831, 6.186, 22.68], [0.581, 8.94, 20.919], [2.342, 3.767, 17.687], [0.572, 6.212, 20.728], [0.282, 7.796, 16.791], [9.721, 4.616, 15.28], [7.649, 5.148, 17.05], [4.085, 8.942, 20.907], [4.083, 0.966, 20.722], [5.831, 0.936, 22.675], [7.609, 7.814, 17.088], [2.328, 6.187, 22.673], [9.333, 10.06, 21.216], [7.579, 2.223, 22.312], [2.294, 5.174, 19.166], [7.58, 7.472, 22.309], [0.569, 1.201, 18.664], [-0.066, 1.825, 14.722], [0.928, 5.338, 13.23], [4.081, 2.224, 22.306], [4.079, 3.69, 20.917], [3.969, 0.945, 18.567], [5.9, 5.075, 19.037], [9.33, 8.624, 22.744], [0.515, 10.455, 16.92], [7.539, 1.256, 18.617], [5.828, 8.627, 22.731], [4.187, 6.379, 18.532], [4.08, 7.476, 22.301], [7.85, 2.552, 16.719], [5.828, 3.377, 22.74], [3.278, 1.955, 16.883], [0.576, 3.687, 20.916], [9.328, 6.182, 22.68], [7.587, 8.936, 20.919], [9.23, 9.004, 17.39], [9.326, 4.806, 21.209], [9.327, 3.375, 22.737], [7.603, 10.442, 17.077], [9.426, 5.085, 18.965], [7.564, 6.443, 18.642], [2.327, 4.808, 21.209], [9.347, 10.316, 19.026], [2.334, 8.626, 22.73], [2.15, 9.03, 16.799], [9.334, 0.934, 22.688], [9.362, 3.95, 17.238], [2.415, 7.58, 18.293], [2.328, 3.376, 22.736], [2.334, 10.059, 21.205], [7.586, 0.961, 20.731], [4.082, 6.212, 20.724], [9.367, 7.622, 18.894], [0.579, 2.223, 22.308], [2.335, 0.935, 22.673], [9.31, 2.369, 18.736], [5.849, 7.626, 18.979], [5.856, 10.28, 19.041], [1.79, 1.622, 15.46], [5.831, 4.808, 21.211], [7.577, 3.683, 20.916], [0.578, 7.474, 22.308], [0.694, 2.626, 17.04], [2.298, 2.381, 19.127], [7.578, 6.211, 20.727], [0.642, 6.552, 18.639], [3.353, 2.173, 10.773], [2.198, 10.31, 18.995], [0.576, 0.965, 20.727], [5.719, 2.181, 18.458], [5.837, 10.059, 21.206], [5.837, 8.902, 17.368], [0.72, 6.306, 15.17], [4.801, 7.226, 16.777], [7.142, 0.423, 13.934], [5.991, 6.349, 14.809], [9.725, 7.317, 12.778], [0.9, 6.583, 11.612], [5.934, 3.817, 17.176], [2.622, 3.472, 14.83], [8.581, 1.068, 15.364], [2.485, 10.344, 15.08], [0.855, 5.216, 17.094], [4.027, 9.848, 17.222], [3.987, 4.769, 17.271], [10.273, 3.602, 13.623], [4.188, 4.924, 13.045], [2.379, 7.726, 15.197], [3.751, 0.014, 12.373], [7.281, 1.19, 11.773], [3.495, 8.885, 13.8]]}, "run_times": ["melt and quench of 2 cells with the learned potential PET-MAD, 64 runs (163 atoms): 2,035 to 5,457 s each on 4 vCPUs (AMD EPYC, Intel Xeon).", "r²SCAN relaxation, 127 runs (163 atoms): 138 to 1,285 s each on 16 vCPUs (AMD EPYC, Intel Xeon).", "HSE06 single point, 4 runs (163 atoms): 678 to 1,212 s each on 16 vCPUs (Intel Xeon)."]}